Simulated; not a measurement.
{"formula": "Sr(SH)Cl", "space_group": "C2/m", "property": "relaxed structure and formation energy", "method": {"name": "r²SCAN+rVV10", "program": "dft", "known_error": "On layered crystals in our tests, it missed measured formation enthalpies by 0.08 eV per atom and volumes by 1.9% on average. Its competing phases and elements may have used any of our builds. Put on one zero, their energies agreed within 0.13 meV per atom in nine of ten, but about one magnetic run in fifty ended in another state."}, "notes": ["A learned potential took the relaxation's first steps, and DFT finished it. No distortion of lower symmetry was looked for, except any that an order of spins or orbitals brings, so the crystal may be unstable against one.", "The hull is built from a list of measured and predicted phases of these elements, in the same method. Most of those were relaxed by a learned potential and then loosely by DFT, which in a few left the potential's cell as it was.", "The formation energy leaves out zero-point energy, which matters with so much hydrogen.", "Our list of phases has no other structure of this formula, so none was compared.", "The gap in r²SCAN+rVV10 is typically 20 to 30% too narrow, by our tests."], "structure": {"cell": {"a": 11.833, "b": 4.501, "c": 7.897, "beta": 103.2}, "sites": [["Sr", "4i", 0.2279, 0, 0.2342], ["H", "4i", 0.4842, 0, 0.6386], ["S", "4i", 0.3681, 0, 0.6029], ["Cl", "4i", 0.1334, 0, 0.8614]], "relaxed_in": "r²SCAN+rVV10", "before_relaxation": {"source": "a calculated one, made by putting other elements into a structure from the Materials Project or the Crystallography Open Database and relaxing it with the learned potential PET-OMat", "space_group": "C2/m", "cell": {"a": 12.858, "b": 4.545, "c": 7.986, "beta": 100.9}, "sites": [["Sr", "4i", 0.2362, 0, 0.2379], ["H", "4i", 0.4663, 0, 0.6333], ["S", "4i", 0.3596, 0, 0.6015], ["Cl", "4i", 0.1429, 0, 0.8731]]}}, "values": {"formation_energy_eV_per_atom": -1.718, "energy_above_hull_meV_per_atom": 72, "cohesive_energy_eV_per_atom": 3.89, "band_gap_eV": 4.37, "gap_is_direct": false, "least_direct_gap_eV": 4.44, "density_g_per_cm3": 2.53, "volume_Å3_per_atom": 25.59, "magnetic_order": "none", "dimensions_of_bonding": 2, "is_polar": false, "nearest_neighbours_Å": {"H–S": 1.34, "Sr–Cl": 2.9}, "neighbours": {"Sr": "3 Cl (1 at 2.90 and 2 at 2.98 Å) and 3 S (2 at 2.95 and 1 at 3.00 Å) [SrCl₃S₃ octahedron, angles 76 to 110°]", "H": "1 S at 1.34 Å, facing 1 S at 2.87 Å (S–H···S 128°)", "S": "1 H at 1.34 Å and 3 Sr (2 at 2.95 and 1 at 3.00 Å)", "Cl": "3 Sr (1 at 2.90 and 2 at 2.98 Å)"}, "lowest_mixture_of_other_formulas": [{"formula": "Sr(H2S)(SH)2", "space_group": "Pmc2_1", "share_of_atoms": 0.5, "formation_energy_eV_per_atom": -0.759, "structure_is_by_analogy": true}, {"formula": "SrCl2", "space_group": "Pnma", "share_of_atoms": 0.375, "formation_energy_eV_per_atom": -2.932, "structure_is_by_analogy": true}, {"formula": "SrS", "space_group": "Fm-3m", "share_of_atoms": 0.125, "formation_energy_eV_per_atom": -2.489, "structure_is_from": "the Materials Project"}], "energy_above_that_mixture_meV_per_atom": 72}, "notes_on_the_results": {"notes": ["Through its 3 S and 3 Cl, Sr shares edges with 6 Sr.", "The strongest bonds, judged by their lengths, form layers, and the shortest contact between those is H–H at 2.30 Å. Between atoms other than H it is S–S at 3.84 Å.", "The formation energy is relative to fcc Sr (ferromagnetic in r²SCAN+rVV10, unlike the real metal; the moments lower that metal by about 8 meV per Sr atom), H₂ molecules, orthorhombic S₈ and Cl₂ molecules.", "The SrCl₂ in the mixture lies 9 meV per atom below a measured form, which is in space group Fm-3m (COD 1541509).", "No moments survive from a start with parallel spins.", "The band gap is indirect, from the zone-boundary point k = (1, 0, 0) to the zone-boundary point k = (0.5, 0.5, −0.5). The least direct gap lies at Γ. Here k is in the reciprocal axes of the conventional cell."]}, "run_times": {"relaxation_and_ground_state": ["r²SCAN+rVV10 single point (8 atoms, 50 k-points, spin-polarised): 13 s on 4 vCPUs (Intel Xeon).", "r²SCAN+rVV10 relaxation (8 atoms, 50 k-points, 8 steps): 10 s on 4 vCPUs (AMD EPYC).", "r²SCAN+rVV10 relaxation (8 atoms, 192 k-points, 2 steps): 8 s on 16 vCPUs (Intel Xeon).", "r²SCAN+rVV10 single point with band energies (8 atoms, 50 k-points, bands at 86 k-points): 6 s on 16 vCPUs (Intel Xeon).", "r²SCAN+rVV10 single point with band energies (8 atoms, 50 k-points, bands at 24 k-points): 5 s on 4 vCPUs (AMD EPYC).", "Together these used 5.6 vCPU-minutes."]}}